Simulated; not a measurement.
{"formula": "TaPtAl", "space_group": "F-43m", "property": "relaxed structure and formation energy", "method": {"name": "r²SCAN", "program": "our DFT code", "known_error": "On alloys and other crystals with few anions or none in our tests, it missed measured formation enthalpies by 0.05 eV per atom and volumes by 1.5% on average. Its competing phases and elements may have used one too. Put on one zero, their energies agreed within 0.13 meV per atom in nine of ten, but about one magnetic run in fifty ended in another state."}, "notes": ["A learned potential took the relaxation's first steps, and DFT finished it. No distortion of lower symmetry was looked for, except any that an order of spins or orbitals brings, so the crystal may be unstable against one.", "The values with spin–orbit coupling rest on a further run, with no atom moved. All the others leave it out. In our tests on six compounds, our DFT code and VASP differed by 0.01 eV per atom on average in the coupling's effect on the formation energy.", "The hull is built from a list of measured and predicted phases of these elements, in the same method. Most of those were relaxed by a learned potential and then loosely by DFT, which in a few left the potential's cell as it was.", "In our tests the cohesive energies of 22 transition metals missed by 0.4 eV per atom on average, and a compound carries its elements' errors in proportion.", "The formation energy is relative to bcc Ta, fcc Pt and fcc Al.", "Our list of phases has no other structure of this formula, so none was compared.", "In an intermetallic compound, boride, carbide or silicide of a transition metal, the gap in r²SCAN can be too wide as well as too narrow.", "With spin–orbit coupling a gap in r²SCAN is usually too narrow, so it needn't be nearer the real one than the gap without."], "structure": {"cell": {"a": 6.035}, "sites": [["Ta", "4a", 0, 0, 0], ["Pt", "4c", 0.25, 0.25, 0.25], ["Al", "4b", 0.5, 0.5, 0.5]], "relaxed_in": "r²SCAN", "before_relaxation": {"source": "a calculated one from the Alexandria database", "space_group": "F-43m", "cell": {"a": 6.063}, "sites": [["Ta", "4a", 0, 0, 0], ["Pt", "4c", 0.25, 0.25, 0.25], ["Al", "4b", 0.5, 0.5, 0.5]]}}, "values": {"formation_energy_eV_per_atom": -0.78, "energy_above_hull_meV_per_atom": 26, "cohesive_energy_eV_per_atom": 6.52, "band_gap_eV": 0.82, "gap_is_direct": true, "least_direct_gap_eV": 0.82, "density_g_per_cm3": 12.18, "volume_Å3_per_atom": 18.31, "magnetic_order": "none", "formation_energy_with_spin_orbit_eV_per_atom": -0.798, "band_gap_with_spin_orbit_eV": 0.71, "least_direct_gap_with_spin_orbit_eV": 0.78, "dimensions_of_bonding": 3, "is_polar": false, "nearest_neighbours_Å": {"Pt–Al": 2.61, "Ta–Pt": 2.61}, "neighbours": {"Ta": "4 Pt at 2.61 Å and 6 Al at 3.02 Å", "Pt": "4 Al at 2.61 Å and 4 Ta at 2.61 Å", "Al": "4 Pt at 2.61 Å and 6 Ta at 3.02 Å"}, "lowest_mixture_of_other_formulas": [{"formula": "Pt2Al3", "space_group": "P-3m1", "share_of_atoms": 0.556, "formation_energy_eV_per_atom": -1.083, "structure_is_from": "the Materials Project"}, {"formula": "Ta3Pt", "space_group": "Pm-3n", "share_of_atoms": 0.444, "formation_energy_eV_per_atom": -0.46, "structure_is_by_analogy": true}], "energy_above_that_mixture_meV_per_atom": 26}, "notes_on_the_results": {"notes": ["No moments survive from a start with parallel spins.", "The band gap is direct, at X."]}, "run_times": {"relaxation_and_ground_state": ["The learned potential PET-MAD, first guess at the structure, which DFT may not use (3 atoms): 10 s on 4 vCPUs (Intel Xeon).", "Our DFT code, r²SCAN single point, 3 runs (3 atoms): from 5 s (9×9×9 k-mesh) to 6 s (6×6×6 k-mesh, spin-polarised) on 4 vCPUs (AMD EPYC), summing to 16 s.", "Our DFT code, r²SCAN relaxation (3 atoms, 7×7×7 k-mesh, 4 steps): 6 s on 4 vCPUs (AMD EPYC).", "Our DFT code, r²SCAN single point with band energies, 2 runs (3 atoms, 432 k-points): 5 s (bands at 4 k-points) and 7 s (bands at 84 k-points) on 4 vCPUs (AMD EPYC).", "Our DFT code, r²SCAN+SOC single point with band energies, 2 runs (3 atoms, 6×6×6 k-mesh): 6 s (bands at 7 k-points) and 7 s (with a search for the band edges over many further k-points) on 4 vCPUs (AMD EPYC).", "Together these used 3.8 vCPU-minutes."]}}